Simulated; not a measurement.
{"formula": "C24H20N4", "space_group": "I-42m", "property": "band gap under pressure", "method": {"name": "r²SCAN+rVV10, from cells of slightly less and more volume with the shape and atoms relaxed, at 0 K", "program": "dft", "known_error": "In our tests of r²SCAN on nine mostly stiff crystals without moments, the gap's dE/d ln V was on average 1.0 eV from the measured one and its dE/dP 7 meV per GPa, though a soft crystal's error per GPa can be many times that."}, "notes": ["Its molecules, chains or layers are only weakly bound to one another, so the modulus, and any slope per GPa, is rough.", "The remaining notes are on the crystal's structure and ground state.", "In a crystal of molecules, the gap in r²SCAN+rVV10 was typically 35 to 45% narrower than by G₀W₀ in our tests."], "caution": "Some of these results are doubtful; see the notes after them.", "structure": {"cell": {"a": 7.122, "c": 17.276}, "sites": [["C", "8f", 0.2462, 0, 0], ["C", "8i", 0.0699, 0.0699, 0.3963], ["C", "8i", 0.0707, 0.0707, 0.1159], ["C", "8i", 0.071, 0.071, 0.2561], ["C", "8i", 0.1391, 0.1391, 0.3278], ["C", "8i", 0.1393, 0.1393, 0.1846], ["H", "8i", 0.1223, 0.1223, 0.4511], ["H", "8i", 0.2469, 0.2469, 0.1835], ["H", "8i", 0.2469, 0.2469, 0.3273], ["H", "16j", 0.0722, 0.336, 0.9582], ["N", "8i", 0.1408, 0.1408, 0.0439]], "relaxed_in": "r²SCAN+rVV10", "starting_structure": "a measured one from the Crystallography Open Database"}, "values": {"gap_slope_with_pressure_meV_per_GPa": -47.4, "gap_slope_with_log_volume_eV": 0.59, "least_direct_gap_slope_with_log_volume_eV": 0.36, "hydrostatic_bulk_modulus_GPa": 12.5}, "ground_state": {"method": "r²SCAN+rVV10", "program": "dft", "energy_above_hull_meV_per_atom": 202, "band_gap_eV": 2.85, "magnetic_order": "none"}, "notes_on_the_results": {"notes": ["With 2% less and more volume (steps of 0.02 in ln V), and the shape and atoms relaxed, the pressure changes by +0.28 and −0.23 GPa, which is a bulk modulus of 12.5 GPa. Each 1% of volume changes a by 0.43% and c by 0.13%.", "The r²SCAN+rVV10 gap changes by −13 meV when squeezed and by +11 meV when stretched, so dE/d ln V is 0.59 eV and dE/dP is −47.4 meV per GPa.", "The least direct gap changes by −8 meV when squeezed and by +7 meV when stretched, so its dE/d ln V is 0.36 eV and its dE/dP is −28.4 meV per GPa.", "A slope of under 1 eV in the volume is within the method's error, so even its sign is unsure."]}, "run_times": {"this_property": ["r²SCAN+rVV10 relaxation in a fixed cell, 7 runs (48 atoms, 147 k-points): from 21 s (3 steps) to 43 s (6 steps) on 16 vCPUs, summing to 3.4 min.", "r²SCAN+rVV10 single point with band energies, 3 runs (48 atoms, 32 k-points, bands at 33 k-points): 19 to 23 s each on 16 vCPUs (Intel Xeon), summing to 62 s.", "Together these used 71 vCPU-minutes."]}}